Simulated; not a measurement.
{"property": "capture of carriers at a defect's level", "host": "monoclinic HfO₂", "formula": "HfO2", "space_group": "P2_1/c", "defect": "S on a site of O next to Sn on a site of Hf", "symbol": "S_O–Sn_Hf", "level": "(+1/0)", "lies_on": "site 2 of O's 2 kinds (3 Hf at a mean 2.08 Å in the crystal)", "series": ["Capture at the levels of S_O–Sn_Hf in monoclinic HfO₂", "Capture at the (+1/0) level of S_O in monoclinic HfO₂, alone and with a neighbouring defect", "Capture at the (+1/0) level of Sn_Hf in monoclinic HfO₂, alone and with a neighbouring defect"], "method": "Every value is calculated by DFT, and not measured, in our plane-wave PAW DFT code. Each is under its method's name: the screened hybrid HSE06; DD-r²SCAN, which is r²SCAN with a share of 1/ε∞ = 0.22 of unscreened exact exchange; the middle-range hybrid HISS; or plain r²SCAN, whose gap is too narrow. The cell has 144 sites, on r²SCAN's lattice, with one mean-value k-point and smooth cutoffs centred on 510 eV (HSE06 and HISS) and 540 eV (DD-r²SCAN and r²SCAN). Each charge's start came from a search of many sites, shapes and spins in r²SCAN and HSE06, on an earlier build. HSE06 relaxed those starts. To find two states that a downhill path joins, one charge's structure is then given the other charge and relaxed. Each method relaxed both states at those spins, and followed each along the line through the minima, with closed shells kept unpolarised. Lower electronic states were searched for at both minima's structures, and not at the other points. The points take a looser SCF tolerance than the default, which moved a test's energy by under 0.2 meV. Where the carrier leaves its orbital on the defect, the difference of the two curves is extended as a straight line. Levels have Kumagai and Oba's correction (Phys. Rev. B 89, 195205), and count from that method's own band edges. The ions beyond the cell are added, as a second vibration that a point charge displaces, to the relaxation energies, Huang–Rhys factors, light, barriers and cross-sections. Cross-sections follow Alkauskas, Yan and Van de Walle (Phys. Rev. B 90, 075202), on each method's anharmonic curves. All take HSE06's electron–phonon coupling with the bands within 26 meV of the edge, uncorrected for the cell's charge, and a point charge's Sommerfeld factor at HSE06's harmonic mean mass. That analysis is by our own code. There is no spin–orbit coupling, dispersion term, vibrational entropy or narrowing of the gap by vibrations.", "lab_check": {"result": "This kind missed most of the marks that were set before it was compared with measurements. Only its levels passed. The figures are HSE06's, mostly for Si, Ge and GaN, and no gate oxide or silicon nitride was checked.", "levels": "Passed in HSE06 and DD-r²SCAN, and missed in the other two. 55 of 57 were found, and missed by 0.13 eV on average (10% of the gap), and by up to 0.67. DD-r²SCAN's missed by 0.13, HISS's by 0.18 and r²SCAN's by 0.28. Differences within a host missed by 0.14 eV, which is 90% of their mean size, though those over 0.2 eV had the right sign in 93% of pairs. The only three in oxides (Ga₂O₃ and ZnO) were all about 0.4 eV too shallow (34 to 71% of their depth). HSE06's gaps of GaN and AlN are 8% too narrow, and the other hybrids' 5 to 16% too wide. Oxides' gaps may be further off.", "relaxation_energies": "Missed. 20 were too large by 0.17 eV on average (53% of the measured mean), as an offset and not a factor, and the other hybrids' were larger still. In GaN about 0.07 eV of that comes from how the measured ones are defined. Changes within a host were good to 28%, and those over 0.1 eV had the right sign in 96% of pairs. Ten phonon energies were 37% too low, largely as they leave out the ions beyond the cell.", "light": "Missed. All 16 energies were too low, by 0.45 eV on average (17%; DD-r²SCAN's missed by 12% and HISS's by 11%) and by up to 1.3 in ZnO, though changes over 0.2 eV within a host all had the right sign. Ten widths in GaN were within 11% on average, but their order was unreliable.", "cross_sections": "Missed badly. 30 of 44 got a value. The 16 that release under three times their relaxation energy were off by a median factor of 10, and by up to 10⁵. The other 14 were off by a median factor of about 6,000, and by up to 10¹⁰ or more, nearly all too low, as were all 7 at attractive centres.", "barriers": "Missed. The cross-sections' own had a value for only 11, which missed by 0.02 eV on average, or as much as their size. Of the 16 classical barriers on the curves, 8 were under 0.1 eV, and the rest were 0.12 to 2.3 eV. So a high barrier or a small cross-section here doesn't show that the real capture is slow."}, "known_error": "A random sample, of 69 levels of 25 defects, was repeated in HSE06 in a cell about twice as large, at one k-point. In gaps over 2 eV the levels moved by 0.3% of the gap on average, the relaxation energies by 1.5% of their mean and the barriers by 5% of theirs. In narrower gaps those were 1.3%, 7% and 27%, the last mostly in a few cases. Cross-sections typically moved under twofold, but at worst by over 10⁵ (in Ge). By the later, fuller set of those repeats, about one in nine distances between the minima, and one in seven Huang–Rhys factors, moved by 10% or more. Searching 26 crossings in all coordinates changed their barriers by about 20% of their mean, and lowered 5 by over 0.1 eV. In a small cell, VASP's HSE06 repeated 172 sums of the two relaxation energies to 0.3% of their mean in the wider gaps, and to 0.5% in the narrower. In one more it ended in another electronic state, and was 55% higher. A barrier that rests on an extended curve is rough. Searching 61 defects again, with three times the random moves, found a lower state at 7 of their 183 stable charges (4%).", "definitions": "Q is the mass-weighted distance along the straight line from the higher charge's minimum (x = 0) to the lower's (x = 1). A charge's relaxation energy is its energy at the other's structure above its own minimum. Its phonon energy is from the cell's curvature along Q about that minimum, and its Huang–Rhys factor counts the phonons in its relaxation. A barrier on the curves is the least classical energy at which the two states meet, with the carrier at its band's edge. Tunnelling or a crossing off the line can make a real activation energy far lower, and a repulsive centre's field adds to it. Marcus's is (released − λ)²/4λ, for the mean relaxation energy λ, where the two are within twofold. A capture is inverted if it releases more than the final charge's relaxation energy. Light's energies are vertical ones, between the level and that band's edge. They're given where they lie in the gap and both charges keep the carrier on the defect, and don't show that it glows. A width is at half height, for a Gaussian. It takes one vibration along the line for all those in the cell, and so is narrower than they would give wherever soft and stiff ones both take part. A cross-section is for direct capture by many phonons alone, into one final structure, and is the coefficient over √(3kT/m), with the density-of-states mass. It leaves out capture through excited or hydrogen-like states, other vibrations, Auger capture and light, so a real one can be far larger. The carrier is taken to be in its band, though many oxides trap holes by themselves. A host's atom between the sites, with an empty site beside it, has sometimes just swung aside by about 1 Å, with its bonds whole. A small v is a vacancy.", "notes_with_values_in_HSE06_unless_they_name_another_method": ["In this host HSE06 traps a hole with no defect, about 0.11 eV from its band's edge. So a defect binds one only by as much as its level is deeper than that.", "Some of these results are doubtful; see the notes after them."], "band_gap_eV": {"HSE06": 5.72, "DD-r²SCAN": 6.58, "HISS": 6.58, "r²SCAN": 4.59}, "level_above_valence_band_eV": {"HSE06": 1.21, "DD-r²SCAN": 1.6, "HISS": 1.64, "r²SCAN": 0.57}, "distance_between_the_minima_u½Å": {"HSE06": 3.14, "DD-r²SCAN": 3.11, "HISS": 3.05, "r²SCAN": 2.85}, "longest_move_of_an_atom_Å": {"HSE06": 0.31, "DD-r²SCAN": 0.31, "HISS": 0.31, "r²SCAN": 0.28}, "part_of_each_relaxation_energy_from_ions_beyond_the_cell_eV": 0.28, "states": [{"charge": 1, "net_spin_μB": 1, "structure_in_HSE06": "One Sn lies 0.34 Å from a 7-fold site of Hf, with 6 O at 2.01 to 2.58 Å and 1 S at 2.33 Å. One S lies 0.88 Å from a 3-fold site of O, with 1 Sn at 2.33 Å, 8 O at 2.37 to 2.98 Å and 3 Hf at 2.48 to 2.88 Å. Those two atoms are 2.33 Å apart. Only an atom's twelve nearest neighbours are counted, and others may be as near as the last.", "relaxation_is_a_rough_one_from_an_extended_curve_in": "r²SCAN", "relaxation_energy_eV": {"HSE06": 0.96, "DD-r²SCAN": 1.0, "HISS": 1.08, "r²SCAN": 0.78}, "phonon_energy_meV": {"HSE06": 27, "DD-r²SCAN": 28, "HISS": 30, "r²SCAN": 25}, "Huang_Rhys_factor": {"HSE06": 28.0, "DD-r²SCAN": 29.0, "HISS": 30.0, "r²SCAN": 24.0}}, {"charge": 0, "net_spin_μB": 0, "structure_in_HSE06": "One Sn lies 0.38 Å from a 7-fold site of Hf, with 5 O at 2.00 to 2.19 Å and 1 S at 2.31 Å. One S lies 0.62 Å from a 3-fold site of O, with 1 Sn at 2.31 Å, 3 Hf at 2.44 to 3.11 Å and 8 O at 2.70 to 3.07 Å. Those two atoms are 2.31 Å apart. Only an atom's twelve nearest neighbours are counted, and others may be as near as the last.", "relaxation_energy_eV": {"HSE06": 1.43, "DD-r²SCAN": 1.49, "HISS": 1.57, "r²SCAN": 1.19}, "phonon_energy_meV": {"HSE06": 32, "DD-r²SCAN": 33, "HISS": 34, "r²SCAN": 31}, "Huang_Rhys_factor": {"HSE06": 40.0, "DD-r²SCAN": 40.0, "HISS": 41.0, "r²SCAN": 33.0}}], "electron_capture": {"reaction": "S_O–Sn_Hf(+1) + e⁻ → S_O–Sn_Hf(0)", "centre": "attractive", "energy_released_eV": {"HSE06": 4.51, "DD-r²SCAN": 4.98, "HISS": 4.94, "r²SCAN": 4.01}, "barrier_rests_on_an_extended_curve_in": "HSE06, DD-r²SCAN, HISS and r²SCAN", "Marcus's_barrier_eV": {"HSE06": 2.29, "DD-r²SCAN": "over 2.5", "HISS": 2.47, "r²SCAN": 2.32}, "emitted_light_eV": {"HSE06": 3.08, "DD-r²SCAN": 3.49, "HISS": 3.37, "r²SCAN": 2.82}, "its_width_at_0_K_eV": {"HSE06": 0.6, "DD-r²SCAN": 0.62, "HISS": 0.64, "r²SCAN": 0.56}, "absorbed_light_that_frees_the_carrier_eV": {"HSE06": 5.46, "DD-r²SCAN": 5.98, "HISS": 6.01}, "doubts_on_the_cross_section": "In HSE06 the capture releases over three times its relaxation energy, where one vibration gives far too little, and other routes usually take over. An attractive centre often captures much faster through its hydrogen-like states.", "direct_multiphonon_cross_section_at_300_K_cm²": {"HSE06": "under 1e-24", "DD-r²SCAN": "under 1e-24", "HISS": "under 1e-24", "r²SCAN": "under 1e-24"}, "in_HSE06": {"coupling_eV_per_u½Å": 0.02, "coupling_taken_at": "S_O–Sn_Hf(0)", "Sommerfeld_factor_at_300_K": 10.0}}, "hole_capture": {"reaction": "S_O–Sn_Hf(0) + h⁺ → S_O–Sn_Hf(+1)", "centre": "neutral", "energy_released_eV": {"HSE06": 1.21, "DD-r²SCAN": 1.6, "HISS": 1.64, "r²SCAN": 0.57}, "barrier_rests_on_an_extended_curve_in": "HISS and r²SCAN", "barrier_on_the_curves_eV": {"HSE06": 0.03, "r²SCAN": 0.02}, "Marcus's_barrier_eV": {"HSE06": 0.0, "DD-r²SCAN": 0.03, "HISS": 0.02, "r²SCAN": 0.04}, "emitted_light_eV": {"HSE06": 0.26, "DD-r²SCAN": 0.6, "HISS": 0.56}, "its_width_at_0_K_eV": {"DD-r²SCAN": 0.43, "HISS": 0.44}, "absorbed_light_that_frees_the_carrier_eV": {"HSE06": 2.64, "DD-r²SCAN": 3.09, "HISS": 3.21, "r²SCAN": 1.77}, "direct_multiphonon_cross_section_at_300_K_cm²": {"HSE06": 4.6e-15, "DD-r²SCAN": 2.3e-16, "HISS": 5.1e-16, "r²SCAN": 4.3e-15}, "its_range_among_the_hybrids_in_decades": 1.3, "in_HSE06": {"coupling_eV_per_u½Å": 0.014, "coupling_taken_at": "S_O–Sn_Hf(+1)", "Sommerfeld_factor_at_300_K": 1.0, "coefficient_at_300_K_cm³_per_s": 3e-08, "cross_section_cm²": {"150 K": 5.8e-15, "450 K": 4.1e-15}, "its_activation_energy_near_300_K_eV": -0.01}}, "agreement_between_methods": {"the_level_lies": {"in the gap's lower half": "HSE06, DD-r²SCAN, HISS and r²SCAN"}, "the_lower_barrier_on_the_curves_is": {"the hole's": "HSE06, DD-r²SCAN, HISS and r²SCAN"}, "the_electron's_capture_is": {"inverted": "HSE06, DD-r²SCAN, HISS and r²SCAN"}, "the_hole's_capture_is": {"inverted": "HSE06, DD-r²SCAN and HISS", "not inverted": "r²SCAN"}, "range_of_λ_among_the_hybrids_as_percent_of_its_mean": 10}, "atoms_in_HSE06": {"orbital_that_takes_the_carrier": "By Löwdin's projections at x = 0.5 and one k-point, which can make like atoms differ, it has 44% on S1 (mostly p), 25% on O5 (mostly p) and 5% on Hf2 (mostly d), and 2% on the half of the atoms that is furthest from the defect.", "bonds_and_near_distances_that_change_most_Å_from_+1_to_0": ["S1–O5 2.37 → 2.79", "Hf2–S1 2.826 → 2.523", "Hf3–S1 2.879 → 3.116", "O8–Hf5 2.241 → 2.164", "Hf4–O6 2.206 → 2.137", "Hf4–S1 3.176 → 3.108", "O9–Hf3 2.209 → 2.273"], "columns": "atom | place at x = 0, in Å from the defect's middle | move to x = 1, in Å | moments at x = 0 and 1, in μB | Bader charges likewise", "nearest_atoms": ["Sn1 | -0.48 -1.06 0.04 | 0.05 0.01 0.10 | 0.02 0.00 | 2.47 2.45", "S1 | 0.48 1.06 -0.04 | -0.02 -0.05 -0.31 | 0.42 0.00 | -0.71 -1.06", "O1 | -1.09 -2.23 -1.48 | 0.01 0.04 0.03 | 0.00 0.00 | -1.37 -1.38", "O2 | 1.35 -1.89 0.23 | 0.02 -0.03 0.04 | 0.00 0.00 | -1.35 -1.35", "O3 | -1.51 -2.40 1.15 | -0.01 -0.02 0.01 | 0.00 0.00 | -1.39 -1.39", "O4 | -2.02 0.25 0.89 | 0.00 0.00 -0.01 | 0.00 0.00 | -1.39 -1.40", "O5 | 0.33 -0.23 1.94 | -0.08 -0.13 0.14 | 0.34 0.00 | -1.17 -1.36", "Hf1 | 2.75 1.92 -0.51 | -0.04 -0.01 0.00 | 0.01 0.00 | 2.69 2.68", "O7 | 1.47 3.47 0.13 | -0.01 0.00 0.00 | 0.00 0.00 | -1.34 -1.35", "Hf3 | -0.83 1.42 2.50 | 0.04 -0.06 -0.02 | 0.00 0.00 | 2.77 2.77", "Hf4 | -2.57 1.79 -0.54 | 0.03 -0.01 -0.03 | 0.00 0.00 | 2.79 2.78", "O9 | -1.89 2.93 3.71 | 0.00 0.00 -0.01 | 0.00 0.00 | -1.40 -1.41", "Hf5 | -2.19 4.00 -3.14 | 0.00 0.01 0.00 | 0.00 0.00 | 2.77 2.77"]}, "curves_in_HSE06": {"columns": "x | Q in u½Å | the cell's energy in eV above its own minimum, of S_O–Sn_Hf(+1) | of S_O–Sn_Hf(0). Brackets mark a point that the curve leaves out, as one charge's electrons are changing their state there or before it, and a dash one that wasn't obtained.", "points": ["-1.61 | -5.07 | 2.446 | (6.585)", "-1.17 | -3.68 | 1.386 | (5.109)", "-0.79 | -2.49 | 0.619 | 3.651", "-0.42 | -1.32 | 0.164 | 2.315", "0.00 | 0.00 | 0.000 | 1.146", "0.25 | 0.78 | 0.051 | 0.645", "0.50 | 1.57 | 0.193 | 0.288", "0.75 | 2.35 | 0.408 | 0.073", "1.00 | 3.14 | 0.675 | 0.000", "1.35 | 4.23 | 1.126 | 0.147", "1.70 | 5.33 | (1.757) | 0.617", "2.03 | 6.38 | – | 1.424", "2.36 | 7.42 | – | 2.632"]}, "host_crystal": {"primitive_cell_Å": ["5.1136 0.0000 -0.0068", "0.0000 5.1816 0.0000", "-0.8647 0.0000 5.2237"], "supercell_matrix": [[-1, 2, -1], [1, 2, 1], [2, -1, -1]], "nearest_image_Å": 12.4, "means_over_directions_in_r²SCAN": {"optical_permittivity": 4.55, "static_permittivity": 17.6, "mean_longitudinal_optical_phonon_meV": 83}, "masses_of_one_band_and_valley_in_HSE06": {"electron": {"density_of_states": 1.6, "harmonic_mean": 1.3}, "hole": {"density_of_states": 3.1, "harmonic_mean": 2.7}}}, "notes_on_the_results": {"notes_with_values_in_HSE06_unless_they_name_another_method": ["S_O–Sn_Hf(+1) is never the lowest charge (a negative U), by at least 0.59 eV: +2 and 0 are equal at 1.81 eV from the valence band's edge."]}, "run_times": ["HSE06 relaxation and search for lower electronic states in our DFT code, 3 runs (144 atoms): 31 to 42 s each on one H100.", "HSE06 in our DFT code: both charges' relaxations, the points of both curves, and the searches for lower electronic states (144 atoms): 242 s on one H100.", "HSE06 relaxation of the perfect supercell, and band edges in the primitive cell, in our DFT code (144 atoms): 19 s on one H200.", "HSE06 electron–phonon couplings with the band edges in our DFT code (144 atoms): 164 s on one H100.", "DD-r²SCAN in our DFT code: both charges' relaxations, the points of both curves, and the searches for lower electronic states (144 atoms): 315 s on one H100.", "DD-r²SCAN relaxation of the perfect supercell, and band edges in the primitive cell, in our DFT code (144 atoms): 17 s on one H200.", "HISS in our DFT code: both charges' relaxations, the points of both curves, and the searches for lower electronic states (144 atoms): 307 s on one H100.", "HISS relaxation of the perfect supercell, and band edges in the primitive cell, in our DFT code (144 atoms): 49 s on one H200.", "r²SCAN in our DFT code: both charges' relaxations, the points of both curves, and the searches for lower electronic states (144 atoms): 1,043 s on 32 vCPUs (Intel Xeon 6975P-C).", "r²SCAN relaxation of the perfect supercell, and band edges in the primitive cell, in our DFT code (144 atoms): 20 s on 32 vCPUs (AMD EPYC)."]}